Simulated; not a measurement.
{"formula": "Ba2LaSbO6", "space_group": "R-3", "property": "elastic stiffness", "method": {"name": "r²SCAN, from the stresses under small strains with the atoms relaxed, at 0 K", "program": "dft", "known_error": "In our tests of r²SCAN on semiconductors and insulators without moments, the bulk modulus was typically 6% from the measured one (167 crystals), and the shear modulus 4%, mostly too high (57)."}, "notes": ["The values leave out spin–orbit coupling.", "The remaining notes are on the crystal's structure and ground state.", "The gap in r²SCAN is typically 20 to 30% too narrow, by our tests."], "caution": "Some of these results are doubtful; see the notes after them.", "values": {"bulk_modulus_GPa": null, "shear_modulus_GPa": null, "young_modulus_GPa": null, "poisson_ratio": null, "elastically_stable": null, "elastic_constants_GPa": null, "density_g_per_cm3": 6.49}, "structure": {"cell": {"a": 6.14, "c": 14.85}, "sites": [["Ba", "6c", 0, 0, 0.2519], ["La", "3a", 0, 0, 0], ["Sb", "3b", 0, 0, 0.5], ["O", "18f", 0.031, 0.4664, 0.2441]], "relaxed_in": "r²SCAN", "starting_structure": "a calculated one from the Materials Project"}, "ground_state": {"method": "r²SCAN", "program": "dft", "energy_above_hull_meV_per_atom": 0, "magnetic_order": "none"}, "notes_on_the_results": {"notes": ["A strain of about 1% moves atoms by up to 0.19 Å, too far for the stresses to be taken as linear in it, so there are no reliable elastic constants. The crystal is very soft along that motion, or unstable. Atoms of the site O move furthest, one of them roughly along [011], under the strain ε₁ = −1% (x along a and y in the plane of a and b).", "A linear fit to the stresses all the same gives, in GPa, C₁₁ = 162, C₁₂ = 120, C₁₃ = 103, C₃₃ = 167, C₄₄ = 47.8, C₁₄ = −6.3, C₁₅ = 17.7 (atoms relaxed under strains of about 1%, x along a and y in the plane of a and b). Hill's mean of those gives a bulk modulus of 127 GPa and a shear modulus of 27.7 GPa. These numbers may be far off, and don't count as results."]}, "run_times": {"this_property": ["r²SCAN relaxation in a fixed cell for the elastic constants, 4 runs (10 atoms, 5×5×5 k-mesh): from 37 s (10 steps) to 67 s (13 steps) on 16 vCPUs (AMD EPYC), summing to 3.3 min."]}}